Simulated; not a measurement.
{"formula": "Ag3RuF6", "space_group": "P2_1/c", "property": "refractive index and optical absorption", "method": {"name": "r²SCAN by independent particles, moved to HSE06's gap, without excitons, local fields, phonons or spin–orbit coupling", "program": "dft", "known_error": "We have no test on magnets, and in our tests on 54 other crystals with direct gaps over 1.2 eV, it missed the refractive index measured below the gap by 3% on average."}, "notes": ["The onsets share the error of HSE06's gap. In our one test on a magnet of a 4d or 5d metal HSE06's gap was about 2 eV wider than the measured one, and in 44 magnetic insulators of 3d metals it missed by 0.7 eV on average.", "The remaining notes are on the crystal's structure and ground state.", "r²SCAN can choose the wrong magnetic order, or give one to a crystal that really has none."], "caution": "Some of these results are doubtful; see the notes after them.", "values": {"refractive_index_at_long_wavelengths": 1.8, "electronic_permittivity": 3.24, "refractive_index_at_589_nm": 1.87, "refractive_index_at_589_nm_by_polarisation": {"along b": 1.85, "at 5° from c": 1.87, "nearly perpendicular to the bc plane": 1.89}, "birefringence_at_long_wavelengths": 0.003, "birefringence_at_589_nm": 0.04, "abbe_number": null, "onset_of_direct_absorption_at_1_per_μm_eV": 2.5, "onset_above_band_gap_eV": 0.5, "onset_of_direct_absorption_at_10_per_μm_eV": 4.38, "direct_absorption_at_589_nm_per_μm": 0.22, "efficiency_of_an_ideal_solar_cell_0.5_μm_thick_by_direct_absorption_percent": 11.4}, "structure": {"cell": {"a": 5.858, "b": 6.105, "c": 9.23, "beta": 121.02}, "sites": [["Ag", "2a", 0, 0, 0], ["Ag", "4e", 0.196, 0.0811, 0.74], ["Ru", "2d", 0.5, 0, 0.5], ["F", "4e", 0.1595, 0.1643, 0.4436], ["F", "4e", 0.2756, 0.7327, 0.4268], ["F", "4e", 0.4158, 0.0502, 0.2652]], "relaxed_in": "r²SCAN", "starting_structure": "a calculated one from the Alexandria database"}, "ground_state": {"method": "r²SCAN", "program": "dft", "energy_above_hull_meV_per_atom": 41, "magnetic_order": "ferromagnetic", "kind_of_order_is_decided_in_this_method": false}, "notes_on_the_results": {"notes": ["Every transition is moved up by 1.59 eV, which makes the least direct gap 2.02 eV, as in HSE06. That is also its band gap, to within 0.02 eV.", "The transition across r²SCAN's least direct gap, at Γ, is forbidden or nearly so: its Kane energy 2|p|²/m is under 0.01 eV. No transition at that point up to 3.0 eV higher has a mean Kane energy of 1 eV.", "Direct absorption that is under 1 per μm, but can still matter in a thick piece, begins at the least direct gap of 2.02 eV.", "Some polarisation reaches 1 per μm at 2.27 eV, and at 2.52 eV all of them do, a spread of 0.26 eV. The first polarisation lies nearly perpendicular to the bc plane and the last along b, 90° apart.", "Up to 9 eV, the mean ε₂, smoothed by 0.1 eV, has peaks of 0.27 at 2.6 eV, 1.1 at 4.5 eV, 2.1 at 6.1 eV and 1.9 at 7.4 eV.", "Light of 589 nm lies above the direct gap, so the index there is the real part of a complex one, which we haven't tested and which can change fast with the wavelength. The mean index rises by 0.0740 from 656 to 486 nm, for an Abbe number of 11.7, which doesn't count, since the crystal absorbs at or near those wavelengths.", "Sunlight (AM1.5G) offers 14.5 mA/cm² above the band gap of 2.00 eV, of which a film 500 nm thick on a mirror, with no reflection at its front, absorbs 7.3. With only the radiative loss of a perfect absorber with that gap, a film's efficiency would be 11.4%. That is as uncertain as the absorption near the edge.", "The shift exceeds the gap that it corrects, so the strength of the absorption near the edge is uncertain. Where that absorption is strong, the index is uncertain too, even at long wavelengths. In a magnet one shift for all transitions is crude, and those within an ion's own shell, which colour many such crystals, are missing.", "The remaining notes are on the crystal's structure and ground state.", "The magnetic order is undecided, since the lowest states are too close to rank with confidence.", "Without a U, the gap in r²SCAN of a compound with moments on an open d shell can be several times too narrow.", "The ground state leaves out spin–orbit coupling, which is strong on Ru, and can change or remove the moments, and with them the order and any gap."]}, "run_times": {"this_property": ["HSE06 single point with band energies (20 atoms, 24 k-points, bands at 5 k-points, spin-polarised): 72 s on 16 vCPUs (AMD EPYC).", "r²SCAN single point with independent-particle optics (20 atoms, 144 k-points, 72-point k-mesh for the optics, 187 bands, k·p interpolation between the k-points, spin-polarised): 71 s on 16 vCPUs (AMD EPYC).", "r²SCAN single point with independent-particle optics (20 atoms, 144 k-points, 1 k-point for the optics, 34 empty bands, spin-polarised): 66 s on 16 vCPUs (AMD EPYC).", "Together these used 56 vCPU-minutes."]}}